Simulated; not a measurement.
{"formula": "P2Te2O9", "space_group": "Cc", "property": "doping limits", "method": {"name": "r²SCAN supercells of the charged native defects, at one k-point, corrected for their size, and set against HSE06's band edges", "program": "VASP 6.6.1, with our DFT code for the band edges and the permittivity, and pydefect 0.10.1 for the correction", "known_error": "Where two crystals' limits differed by 0.75 eV or more, the one with the lower value had reached the higher measured carrier density in 26 of 26 p-type pairs, mostly against three oxides, and 36 of 47 n-type ones, and in wide gaps the limits can be too hopeful by 0.7 eV or more."}, "notes": ["The limits are from vacancies of P, Te and O; interstitial P, Te and O; the antisites O on Te, O on P, Te on O, Te on P, P on O and P on Te. Of the sites of O, only three were calculated. Net charges are in brackets, with any spin. With its electrons paired, each is taken at its usual charges, or, if it has none, at growing charges of both signs, up to one that is too great for it, and beyond 4 only as far as its ions' full charges lead. Unpaired electrons are tried where one of those states has a level for them. A listed state needn't be the defect's stable one anywhere in the gap, and at a high charge may include carriers that the host traps beside it. The supercell has 78 atoms, and its images lie 10.6 Å apart. There, at one mean-value k-point, away from Γ, VASP relaxed 177 defect structures with PBEsol, and then, with r²SCAN, each defect's best at each charge that it held. A relaxation stops, often at its first step in the second functional, once it is predicted to gain under 4 meV more in the first or 8 meV in the second, and that gain is counted. One that runs out of steps may have up to 50 meV left. The size correction (after Kumagai and Oba) uses a static permittivity of 12.9 to 19.0 by axis.", "A limit is the Fermi level at which the first of these native defects costs nothing, and says nothing of whether a dopant dissolves or is shallow.", "The remaining notes are on the crystal's structure and ground state.", "The gap in r²SCAN is typically 20 to 30% too narrow, by our tests.", "With spin–orbit coupling a gap in r²SCAN is usually too narrow, so it needn't be nearer the real one than the gap without."], "values": {"host_band_gap_eV": 5.07, "p_type_limit_above_valence_band_eV": 1.24, "n_type_limit_below_conduction_band_eV": null, "growth_for_these_limits": "the best for each doping"}, "structure": {"cell": {"a": 5.373, "b": 13.675, "c": 9.606, "beta": 103.4}, "sites": [["P", "4a", 0, 0.0971, 0], ["P", "4a", 0.0588, 0.1832, 0.5913], ["Te", "4a", 0.0252, 0.4697, 0.0574], ["Te", "4a", 0.256, 0.2104, 0.2947], ["O", "4a", 0.0051, 0.2039, 0.9519], ["O", "4a", 0.0103, 0.1909, 0.4268], ["O", "4a", 0.0411, 0.2831, 0.6618], ["O", "4a", 0.0736, 0.0934, 0.1651], ["O", "4a", 0.1932, 0.0352, 0.9415], ["O", "4a", 0.2297, 0.4455, 0.4416], ["O", "4a", 0.3296, 0.1407, 0.6469], ["O", "4a", 0.3566, 0.3842, 0.1314], ["O", "4a", 0.4754, 0.1082, 0.3872]], "relaxed_in": "r²SCAN", "starting_structure": "a measured one from the Crystallography Open Database"}, "ground_state": {"method": "r²SCAN", "program": "our DFT code", "energy_above_hull_meV_per_atom": 0, "magnetic_order": "none"}, "notes_on_the_results": {"notes": ["Aligned by the mean electrostatic potential, HSE06's valence-band top lies 0.60 eV below r²SCAN's, and its conduction-band bottom 0.32 eV above r²SCAN's, whose gap is 4.15 eV with the supercell's settings. These values leave out spin–orbit coupling, which narrows the ground state's gap by 0.14 eV. The chemical potentials are bounded by the crystal's competing phases, calculated in our DFT code with r²SCAN at 0 K, and by O₂ at 1000 K and 1 bar, with free energies from CODATA and the NIST-JANAF tables. Any lower form of its own formula is ignored.", "p-type limit: 1.24 eV, counted from the valence-band top into the gap. With the Fermi level there, the O vacancy (2+) costs nothing. This is in the growth that favours p-type doping most, with chemical potentials, counted from the elements at 0 K, of −4.90 eV for P, −1.54 eV for Te and −1.10 eV for O, in equilibrium with O₂ gas at 1000 K and 1 bar and solid P₂TeO₇ from our own calculations.", "In that growth, with the Fermi level at the valence-band top, the formation energies, in the order in which the donors would pin it, are −2.49 eV for the O vacancy (2+), −5.94 eV for interstitial P (5+), −3.45 eV for interstitial Te (4+), −4.90 eV for interstitial Te (6+), −4.62 eV for Te on O (6+), −3.07 eV for interstitial P (4+, spin 1/2), −3.04 eV for Te on O (5+, spin 1/2), −2.88 eV for P on O (5+), −1.84 eV for Te on O (4+), −1.34 eV for interstitial Te (3+, spin 1/2), −1.21 eV for P on O (4+, spin 1/2), −0.35 eV for Te on O (3+, spin 1/2), 0.26 eV for Te on O (2+), 0.15 eV for P on Te (+), 0.86 eV for P on O (3+), 0.74 eV for the O vacancy (+, spin 1/2), 1.37 eV for Te on P (+), 2.92 eV for P on O (2+, spin 1/2), 4.48 eV for O on P (3+), 5.60 eV for O on Te (3+, spin 1/2), 2.58 eV for Te on O (+, spin 1/2), 5.21 eV for O on P (2+, spin 1/2), 6.23 eV for O on Te (2+, spin 1), 4.49 eV for P on O (+), 7.01 eV for O on P (+, spin 1) and 7.15 eV for O on Te (+, spin 1/2). For P on O (7+) there is only a rough estimate from PBEsol, by which it would pin the Fermi level later. Around the O vacancy (2+), one P atom nearby moves 1.2 Å away from the site, and then has 4 O at 1.49 to 1.65 Å.", "n-type limit: not settled, since the whole cell rearranged around one form of O on P (7−), which might pin first. The structures that did settle put it at 1.15 eV or more, counted from the conduction-band bottom into the gap. With the Fermi level at that value, the Te vacancy (4−) costs nothing. This is with chemical potentials, counted from the elements at 0 K, of −2.97 eV for P, 0.00 eV for Te and −1.87 eV for O, in equilibrium with elemental Te and solid P₂TeO₇ from our own calculations.", "In that growth, with the Fermi level at the conduction-band bottom, the formation energies, in the order in which the acceptors would pin it, are −4.58 eV for the Te vacancy (4−), −5.62 eV for the P vacancy (5−), −5.40 eV for O on Te (6−), −3.45 eV for the P vacancy (4−, spin 1/2), −1.67 eV for interstitial O (2−), −3.11 eV for O on P (5−), −3.56 eV for O on P (6−, spin 1/2), −2.95 eV for O on Te (5−, spin 1/2), −1.75 eV for the Te vacancy (3−, spin 1/2), −2.65 eV for O on P (7−), −1.28 eV for O on Te (4−), −0.84 eV for Te on O (4−), −0.34 eV for Te on P (2−, spin 1/2), −0.29 eV for Te on O (3−, spin 1/2), −0.31 eV for O on P (4−, spin 1/2), 0.40 eV for O on Te (3−, spin 1/2), 0.55 eV for Te on O (2−), 1.53 eV for P on O (4−, spin 1/2), 0.73 eV for Te on P (−), 2.28 eV for P on O (3−), 2.84 eV for O on P (3−), 1.02 eV for interstitial O (−, spin 1/2), 3.07 eV for O on Te (2−), 3.16 eV for P on O (2−, spin 1/2), 1.63 eV for Te on O (−, spin 1/2), 5.39 eV for O on P (2−, spin 1/2), 3.20 eV for P on O (−), 6.81 eV for O on Te (−, spin 1/2) and 8.08 eV for O on P (−). Where a defect costs more at a greater charge, by these energies it never takes that charge with the Fermi level in the gap. For a lower form of Te on O (4−) and a lower form of P on O (3−) there is only a rough estimate from PBEsol, by which each would pin the Fermi level later. Around the Te vacancy (4−), its 5 nearest O (at first 1.92 to 2.13 Å away) move by 0.2 to 0.4 Å outwards.", "HSE06 often falls short in a gap this wide. DD-RSH-CAM, a hybrid whose exact exchange follows the crystal's screening in r²SCAN, puts the band edges 6.5 eV apart, by our DFT code and without spin–orbit coupling. In oxides that is often 0.5 eV or more too wide. With its edges in place of HSE06's, the same defects would give a p-type limit of 2.17 eV. In our tests on four oxides and nitrides, published n-type limits lay within about 0.2 eV of DD-RSH-CAM's, and three p-type ones between the two hybrids'.", "Interstitial Te (7+), interstitial Te (5+), O on Te (4+) and P on O (6+) are left out, since each doesn't hold that charge here, and takes electrons from the valence band or from distant atoms. Whether a defect holds a charge was tested only in PBEsol or r²SCAN, so a state that is left out might be held with the Fermi level between r²SCAN's band edge and HSE06's. One of the runs for O on Te (4−) gave no usable energy, so a cheaper form may have been missed."]}, "run_times": {"this_property": ["Our DFT code, r²SCAN single point (26 atoms, 30 k-points): 17 s on 4 vCPUs (AMD EPYC).", "Our DFT code, HSE06 single point with band energies (26 atoms, 20 k-points, bands at 2 k-points): 90 s on 16 vCPUs (AMD EPYC).", "Our DFT code, r²SCAN single point with band energies (26 atoms, 75 k-points, bands at 4 k-points): 15 s on 16 vCPUs (AMD EPYC).", "Our DFT code, r²SCAN DFPT Γ-point phonons, permittivity and Born charges with their ground state (26 atoms, 30 k-points, further k-points of its own for the field's response): 74 s on 16 vCPUs (AMD EPYC).", "pydefect, finite-size charge corrections, 234 runs: 1 to 4 s each on 4 vCPUs, summing to 8.5 min.", "Our DFT code, r²SCAN DFPT permittivity and Born charges with their ground state (26 atoms, 30 k-points, further k-points of its own for the field's response): 25 s on 16 vCPUs (AMD EPYC).", "Our DFT code, RPA@r²SCAN dielectric matrix at one q-point with its ground state (26 atoms, 3 k-points, 1,432 empty bands, 150 eV screening cutoff): 82 s on 16 vCPUs (AMD EPYC).", "Our DFT code, DD-RSH-CAM single point (26 atoms, 20 k-points): 2.5 min on 16 vCPUs (AMD EPYC).", "Our DFT code, DD-RSH-CAM's screened stand-in single point with band energies (26 atoms, 20 k-points, bands at 2 k-points): 2.5 min on 16 vCPUs (AMD EPYC).", "Its runs, timed or not, include those on the perfect crystal, and any on an element, but not those behind its hull of competing phases."]}}